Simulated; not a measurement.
{"formula": "NiMn2Se4", "space_group": "Fd-3m", "property": "magnetic ground state among collinear orders", "method": {"name": "r²SCAN", "program": "dft", "known_error": "On metals of V to Ni other than oxides and halides in our tests, it told rightly whether a magnet has a net moment or is an antiferromagnet in 82 of 96, made strong magnets' net moments 14% too large on average, and gave moments to 13 of 22 that have no magnetic order. Its competing phases and elements may have used any of our builds. Put on one zero, their energies agreed within 0.13 meV per atom in nine of ten, but about one magnetic run in fifty ended in another state."}, "notes": ["The moments are spins alone, and a site's is that within a sphere whose radius is about 0.4 of its atom's shortest bond.", "The polarisation is averaged over about 0.1 eV.", "Moments that are too large can reverse the polarisation's sign, as they do in iron.", "In our tests r²SCAN made most magnetic metals' net moments too large, a few by over half. A weak moment can be several times too large, and even a large one may not be real.", "Without a U, r²SCAN can turn an insulating sulfide or selenide with moments into a metal, as r²SCAN did GaV₄S₈ in our tests, though most such metals had no gap in HSE06 either."], "caution": "Some of these results are doubtful; see the notes after them.", "structure": {"origin_choice": 2, "cell": {"a": 10.392}, "sites": [["Ni", "8a", 0.125, 0.125, 0.125], ["Mn", "16d", 0.5, 0.5, 0.5], ["Se", "32e", 0.2543, 0.2543, 0.2543]], "relaxed_in": "r²SCAN", "starting_structure": "a calculated one from the Alexandria database"}, "values": {"magnetic_order": "ferrimagnetic", "kind_of_order_is_decided_in_this_method": true, "net_moment_μB_per_formula_unit": 6.01, "magnetisation_T": 0.5, "site_moments_μB": {"Ni": -1.08, "Mn": 3.78, "Se": -0.14}, "spin_polarisation_at_fermi_level_percent": 95, "list_of_orders": [{"order": "parallel spins on Mn with Ni opposed", "energy_meV_per_magnetic_atom": 0}, {"order": "spins opposed in 1/4 of the Mn–Mn pairs at 3.67 Å and half at 6.36 Å (0.8 μB on Ni)", "energy_meV_per_magnetic_atom": 84}, {"order": "spins opposed in 1/4 of the Mn–Mn pairs at 3.67 Å and half at 6.36 Å (0.6 to 0.9 μB on Ni)", "energy_meV_per_magnetic_atom": 87}, {"order": "spins opposed in 2/3 of the Mn–Mn pairs at 3.67 Å and 2/3 at 6.36 Å (0.4 μB on Ni)", "energy_meV_per_magnetic_atom": 107}]}, "ground_state": {"method": "r²SCAN", "program": "dft", "energy_above_hull_meV_per_atom": 15}, "notes_on_the_results": {"notes": ["By their coarse meshes of k-points, the list's energies can be several meV off.", "Learned potentials relaxed some other structures of this formula and put them higher, and DFT didn't calculate them, so one may still be lower.", "Spins are parallel out to 3.67 Å, and opposed in all of the Mn–Ni pairs at 4.31 Å and in none of the Ni–Ni pairs at 4.50 Å.", "This is the lowest state found from 14 collinear starts. The list's distances and energies, per Ni or Mn atom, are from rougher runs with fewer k-points, on the structure relaxed from parallel spins. With the two compared states relaxed and with the full k-points, the best other state whose large spins aren't parallel lies 83 meV per Ni or Mn atom higher. The list leaves out further states, from +107 up.", "The minority spin has a gap of 0.43 eV, with the Fermi level within 0.05 eV of its lower edge."]}}